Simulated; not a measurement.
{"formula": "HfFe4Si2", "space_group": "Pnnm", "property": "altermagnetism and spin splitting", "method": {"name": "r²SCAN", "program": "dft", "known_error": "Its classing of a given order agreed with a second analysis for all 137 antiferromagnets in our tests, so it is as sure as the calculated order and structure."}, "notes": ["In the calculated order, spins are opposed in all of the Fe2–Fe2 pairs at 2.42 Å and in none of the Fe1–Fe2 pairs at 2.47 Å. An element's sites are numbered as they come in the structure. The real crystal's pattern can be another.", "The values leave out spin–orbit coupling.", "The remaining notes are on the crystal's structure and ground state.", "r²SCAN puts the magnetic metals Cr, Fe and Co too low in energy beside many of their compounds, so one that has been made can seem unstable, most of all where that element is among its competing phases.", "r²SCAN can give a metal moments that are too large, or that the real one lacks, and can choose the wrong order."], "caution": "The crystal's structure or ground state is in some doubt; see the notes after the results.", "values": {"is_altermagnet": false, "largest_spin_moment_within_a_sphere_μB": 2.34, "best_other_order_less_best_altermagnet_meV_per_magnetic_atom": -97}, "structure": {"cell": {"a": 6.537, "b": 7.224, "c": 3.85}, "sites": [["Hf", "2a", 0, 0, 0], ["Fe", "4g", 0.1515, 0.3914, 0], ["Fe", "4g", 0.4217, 0.1519, 0], ["Si", "4g", 0.2673, 0.6992, 0]], "relaxed_in": "r²SCAN", "starting_structure": "a calculated one, made by putting other elements into a structure from the Materials Project or the Crystallography Open Database and relaxing it with the learned potential PET-OMat"}, "ground_state": {"method": "r²SCAN", "program": "dft", "energy_above_hull_meV_per_atom": 42, "magnetic_order": "antiferromagnetic", "kind_of_order_is_decided_in_this_method": false}, "notes_on_the_results": {"notes": ["It isn't an altermagnet, since an inversion takes one spin's atoms to the other's, which makes the two spins' bands the same at every k-point. Of the orders that were searched, the best altermagnet lies 97 meV per Fe higher. That compares the best order of each sort on the structure and k-points of the search's rougher runs, and so leaves out what each gains by relaxing.", "The remaining notes are on the crystal's structure and ground state.", "The crystal's relaxation began in space group P4_2/mnm with 14 atoms in the primitive cell, and didn't keep that symmetry.", "The magnetic order is undecided, since the lowest states are too close to rank with confidence.", "Against the structure on which the magnetic orders were first compared, the lowest one's relaxation strains the crystal by up to 5.7% and shifts atoms by up to 0.17 Å."]}}